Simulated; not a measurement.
{"formula": "PbCdIn2Cl6", "space_group": "P4mm", "property": "band gap", "method": {"name": "HSE06, without phonons or spin–orbit coupling, but for the values that name the coupling", "program": "dft", "known_error": "In our tests on ten halides of Tl or Pb, HSE06 without spin–orbit coupling missed the measured gap by 0.3 eV on average, either way."}, "notes": ["The change that spin–orbit coupling makes to the gap is from HSE06 made self-consistent with it.", "In our tests on five halides of Tl or Pb, HSE06's gap with the coupling was 0.4 to 1.0 eV narrower than the measured one."], "structure": {"cell": {"a": 7.413, "c": 5.686}, "sites": [["Pb", "1a", 0, 0, 0], ["Cd", "1b", 0.5, 0.5, 0.005], ["In", "2c", 0.5, 0, 0.5717], ["Cl", "1a", 0, 0, 0.4882], ["Cl", "1b", 0.5, 0.5, 0.4371], ["Cl", "4d", 0.2623, 0.2623, 0.8876]], "relaxed_in": "r²SCAN+rVV10", "starting_structure": "a calculated one from the Alexandria database"}, "values": {"band_gap_eV": 3.68, "gap_type": "indirect", "valence_top_at": "A", "conduction_bottom_at": "Z", "least_direct_gap_eV": 4.04, "least_direct_gap_at": "Z", "band_gap_with_spin_orbit_eV": 3.14, "least_direct_gap_with_spin_orbit_eV": 3.49}, "ground_state": {"method": "r²SCAN+rVV10", "program": "dft", "energy_above_hull_meV_per_atom": 93, "band_gap_eV": 3.12, "band_gap_with_spin_orbit_eV": 2.68, "magnetic_order": "none"}, "run_times": {"this_property": ["HSE06 single point (10 atoms, 16 k-points): 16 s on 16 vCPUs (Intel Xeon).", "HSE06 single point with band energies (10 atoms, 3×3×3 k-mesh, bands at 3 k-points): 16 s on 16 vCPUs (Intel Xeon).", "HSE06+SOC single point with band energies (10 atoms, 3×3×3 k-mesh, bands at 3 k-points): 2.4 min on 16 vCPUs (Intel Xeon).", "Together these used 47 vCPU-minutes."]}}